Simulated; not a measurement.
{"formula": "C10H20N6NiO8S2", "space_group": "P-1", "property": "band gap", "method": {"name": "HSE06, without phonons or spin–orbit coupling, but for the values that name the coupling", "program": "dft", "known_error": ""}, "notes": ["If this gap lies between the filled and the empty d levels of Ni, HSE06 may overstate it, since in pyrite it sets such levels over 1 eV farther apart than GW does (Zhang and Jiang, 2021, Front. Chem. 9, 747972).", "Coordinates of k are in the reciprocal axes of the conventional cell."], "structure": {"cell": {"a": 6.335, "b": 8.218, "c": 8.861, "alpha": 104.66, "beta": 107.13, "gamma": 97.92}, "sites": [["Ni", "1a", 0, 0, 0], ["C", "2i", 0.1293, 0.8864, 0.2964], ["C", "2i", 0.2555, 0.3176, 0.4777], ["C", "2i", 0.294, 0.614, 0.8867], ["C", "2i", 0.3932, 0.5271, 0.0118], ["C", "2i", 0.414, 0.428, 0.4249], ["O", "2i", 0.0425, 0.3013, 0.4144], ["O", "2i", 0.0876, 0.5384, 0.7873], ["O", "2i", 0.3418, 0.2465, 0.5832], ["O", "2i", 0.403, 0.7465, 0.8788], ["N", "2i", 0.0887, 0.1098, 0.7423], ["N", "2i", 0.1839, 0.0418, 0.8722], ["N", "2i", 0.2296, 0.831, 0.4204], ["H", "2i", 0.0324, 0.6056, 0.702], ["H", "2i", 0.1364, 0.7823, 0.4829], ["H", "2i", 0.1894, 0.1524, 0.6788], ["H", "2i", 0.2216, 0.9264, 0.8229], ["H", "2i", 0.2667, 0.4161, 1.0003], ["H", "2i", 0.3352, 0.1272, 0.9522], ["H", "2i", 0.3185, 0.4828, 0.3342], ["H", "2i", 0.3886, 0.8107, 0.4326], ["H", "2i", 0.4376, 0.6197, 0.1356], ["H", "2i", 0.5026, 0.3429, 0.3632], ["S", "2i", 0.279, 0.9581, 0.1834]], "relaxed_in": "r²SCAN+rVV10", "starting_structure": "a measured one from the Crystallography Open Database"}, "values": {"band_gap_eV": 3.73, "gap_type": "indirect", "valence_top_at": "zone-boundary point k = (0.5, 0, −0.5)", "conduction_bottom_at": "zone-boundary point k = (0.5, 0, 0)", "least_direct_gap_eV": 3.76, "least_direct_gap_at": "zone-boundary point k = (0.5, 0, −0.5)", "band_gap_with_spin_orbit_eV": 3.72}, "ground_state": {"method": "r²SCAN+rVV10", "program": "dft", "energy_above_hull_meV_per_atom": 154, "band_gap_eV": 1.85, "magnetic_order": "none"}, "notes_on_the_results": {"notes": ["The gap with spin–orbit coupling is HSE06's, less the 0.01 eV that the coupling takes from the gap in r²SCAN on this structure.", "The remaining notes are on the crystal's structure and ground state.", "Its volume ends 6% smaller than in the measured structure from which it began. The calculation leaves out thermal and zero-point expansion."]}, "run_times": {"this_property": ["HSE06 single point with band energies (47 atoms, 36 k-points, bands at 8 k-points): 27 s on 32 vCPUs (AMD EPYC).", "r²SCAN single point, 2 runs (47 atoms): 10 s (36 k-points) and 19 s (96 k-points) on 16 vCPUs (AMD EPYC).", "r²SCAN single point with band energies, 3 runs (47 atoms, 36 k-points): from 11 s (bands at 30 k-points) to 17 s (bands at 118 k-points) on 16 vCPUs (AMD EPYC), summing to 43 s.", "r²SCAN+SOC single point with band energies (47 atoms, 36 k-points, with a search for the band edges over many further k-points): 25 s on 16 vCPUs (AMD EPYC).", "Together these used 40 vCPU-minutes.", "Of these, the runs added for a study of the band edges with spin–orbit coupling (methods run: r²SCAN, r²SCAN+SOC) used 26 vCPU-minutes.", "A calculation may also rest on runs that weren't added for it."]}}